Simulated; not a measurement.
{"formula": "Ba4N2ICl", "space_group": "R-3m", "property": "refractive index and optical absorption", "method": {"name": "r²SCAN+rVV10 by independent particles, moved to HSE06's gap, without excitons, local fields, phonons or spin–orbit coupling", "program": "dft", "known_error": "In our tests on 54 crystals with direct gaps over 1.2 eV, it missed the refractive index measured below the gap by 3% on average, while Abbe numbers were about a quarter too high, and absorption near the edge was often only half the measured."}, "notes": ["If p, d or f levels of I form a band edge, spin–orbit coupling mixes them, which can brighten a weak or forbidden transition, though not one that parity forbids, and can shrink the spread between polarisations.", "The onsets share the error of HSE06's gap. In our tests on 150 semiconductors to which it gave 1 to 4 eV, HSE06 missed the measured gap by 0.3 eV on average, and was up to about 1 eV too narrow in ionic ones.", "Coordinates of k are in the reciprocal axes of the conventional cell.", "The remaining notes are on the crystal's structure and ground state.", "The gap in r²SCAN+rVV10 is typically 20 to 30% too narrow, by our tests."], "caution": "Some of these results are doubtful; see the notes after them.", "structure": {"cell": {"a": 4.128, "c": 47.565}, "sites": [["Ba", "6c", 0, 0, 0.1184], ["Ba", "6c", 0, 0, 0.3905], ["N", "6c", 0, 0, 0.2455], ["I", "3a", 0, 0, 0], ["Cl", "3b", 0, 0, 0.5]], "relaxed_in": "r²SCAN+rVV10", "starting_structure": "a calculated one, made by putting other elements into a structure from the Materials Project or the Crystallography Open Database and relaxing it with the learned potential PET-OMat"}, "values": {"refractive_index_at_long_wavelengths": 2.24, "electronic_permittivity": 5.01, "refractive_index_at_589_nm": 2.43, "refractive_index_at_589_nm_by_polarisation": {"across c": 2.42, "along c": 2.44}, "birefringence_at_long_wavelengths": 0.002, "birefringence_at_589_nm": 0.016, "abbe_number": null, "onset_of_direct_absorption_at_1_per_μm_eV": 2.37, "onset_above_band_gap_eV": 0.47, "onset_of_direct_absorption_at_10_per_μm_eV": 2.95, "direct_absorption_at_589_nm_per_μm": 0.23, "efficiency_of_an_ideal_solar_cell_0.5_μm_thick_by_direct_absorption_percent": 13.5}, "ground_state": {"method": "r²SCAN+rVV10", "program": "dft", "energy_above_hull_meV_per_atom": 2, "magnetic_order": "none"}, "notes_on_the_results": {"notes": ["Every transition is moved up by 0.69 eV, which makes the least direct gap 1.90 eV, as in HSE06. That is also its band gap.", "The transition across r²SCAN+rVV10's least direct gap, at the zone-boundary point k = (0, 0.5, 1), is weak: its Kane energy 2|p|²/m is 0.01 eV, as a mean over polarisations (0.01 across c and 0.02 along c). No transition at that point up to 3.0 eV higher has a mean Kane energy of 1 eV.", "Direct absorption that is under 1 per μm, but can still matter in a thick piece, begins at the least direct gap of 1.90 eV.", "Some polarisation reaches 1 per μm at 2.30 eV, and at 2.61 eV all of them do, a spread of 0.31 eV. By axis, it is first reached at 2.30 eV across c and 2.61 eV along c.", "Up to 9 eV, the mean ε₂, smoothed by 0.1 eV, has peaks of 3.1 at 3.5 eV, 5.6 at 4.8 eV and 5.4 at 7.6 eV.", "Light of 589 nm lies above the direct gap, so the index there is the real part of a complex one, which we haven't tested and which can change fast with the wavelength. The mean index rises by 0.2055 from 656 to 486 nm, for an Abbe number of 7.0, which doesn't count, since the crystal absorbs at or near those wavelengths.", "Sunlight (AM1.5G) offers 16.9 mA/cm² above the band gap of 1.90 eV, of which a film 500 nm thick on a mirror, with no reflection at its front, absorbs 9.2. With only the radiative loss of a perfect absorber with that gap, a film's efficiency would be 13.5%."]}, "run_times": {"this_property": ["HSE06 single point with band energies (8 atoms, 100 k-points, bands at 1 k-point): 19 s on 16 vCPUs (AMD EPYC).", "r²SCAN+rVV10 single point with independent-particle optics (8 atoms, 100 k-points, 99 bands, k·p interpolation between the k-points): 26 s on 4 vCPUs (Intel Xeon).", "r²SCAN+rVV10 single point with independent-particle optics (8 atoms, 100 k-points, 1 k-point for the optics, 34 empty bands): 23 s on 4 vCPUs (AMD EPYC).", "Together these used 8.3 vCPU-minutes."]}}